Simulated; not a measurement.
{"formula": "Ag2ZnAl", "space_group": "P4/mmm", "property": "orbital make-up of the electronic states", "method": {"name": "r²SCAN, with Löwdin's projections of the states", "program": "our DFT code", "known_error": "In our tests on 61 crystals, our DFT code and VASP agreed within 0.05 eV on a centre and 1 point on a share nine times in ten, but another choice of orbitals often changes a share by 10 to 60% of itself, and typically moves a centre by 0.1 eV, or by 0.3 for an early metal's d and 0.7 for a metal's p."}, "notes": ["Our DFT code projects the states on free atoms' orbitals, made orthogonal by Löwdin's method, and our own script averages over energy, so counts and shares are approximate.", "A shell's centre is the mean energy of the middle 80% of its filled states, over all its element's atoms, and its marks are the means around their 10% and 90% points. Its count includes its share of the bonds, so a formally empty shell has one too.", "In our tests against measurement (in arXiv:1505.05245 and arXiv:2007.11150), r²SCAN put the d states of Zn and Cd 1.6 to 3.2 eV too high.", "Energies are from the Fermi level, and states are counted down to −12 eV, or −17 for Zn 3d and Al 3p. A shell may have gaps between its marks, so its centre is a mean and needn't be a level. Weight in a distant band can pull a mark far out, and the centre too.", "Densities of states are of both spins, and are converged to about 5%, except beside narrow peaks and in dips. Those at the Fermi level are averaged over about 0.1 eV, so beside a steep edge they take in its tail."], "caution": "Some of these results are doubtful; see the notes after them.", "structure": {"cell": {"a": 4.483, "c": 3.133}, "sites": [["Ag", "2e", 0, 0.5, 0.5], ["Zn", "1a", 0, 0, 0], ["Al", "1c", 0.5, 0.5, 0]], "relaxed_in": "r²SCAN", "starting_structure": "a calculated one from the Alexandria database"}, "values": {"filled_shells": {"Ag 4d": {"electrons_per_atom": 9.8, "centre_eV": -6.0, "lower_mark_eV": -7.4, "upper_mark_eV": -4.8}, "Zn 3d": {"electrons_per_atom": 10.0, "centre_eV": -8.16, "lower_mark_eV": -8.4, "upper_mark_eV": -7.2}, "Al 3p": {"electrons_per_atom": 2.9, "centre_eV": -4.04, "lower_mark_eV": -8.0, "upper_mark_eV": -0.9}}, "states_at_the_fermi_level_per_eV_per_atom": 0.18, "mean_states_per_eV_per_atom_in_ranges_from_the_fermi_level": {"−1.5 to 0 eV": 0.23, "−0.3 to 0 eV": 0.19, "0 to 0.3 eV": 0.17, "0 to 1.5 eV": 0.25}, "shares_at_the_fermi_level_percent": {"Al 3p": 37, "Ag 4d": 9, "the rest": 54}, "states_at_the_fermi_level_per_eV_per_atom_of_its_element": {"Ag 4d": 0.03, "Zn 3d": 0.003, "Al 3p": 0.26}}, "ground_state": {"method": "r²SCAN", "program": "our DFT code", "energy_above_hull_meV_per_atom": 28, "magnetic_order": "none"}, "notes_on_the_results": {"notes": ["Within 1.5 eV of the Fermi level the density of states, per eV and atom and averaged over about 0.1 eV, is highest (0.39) at +1.25 eV. Within 1.5 eV of the Fermi level it is lowest (0.15) at +0.50 eV.", "The rest of the states lies in shells that aren't named, such as most elements' outer s, or in no orbital, as between the atoms. At the Fermi level it is so large that the named shells are a poor description. Most metals' empty p shells aren't projected on, so their neighbours' counts and shares take in part of that weight.", "The remaining notes are on the crystal's structure and ground state.", "The crystal's relaxation moved far from the starting structure.", "The crystal's relaxation began in space group Cmmm with 4 atoms in the primitive cell, and ended within 0.03 Å of the higher symmetry of space group P4/mmm."]}, "run_times": {"this_property": ["Our DFT code, r²SCAN single point with density of states (4 atoms, 704 k-points, 4,725-point k-mesh for the density of states): 27 s on 4 vCPUs (Intel Xeon)."]}}